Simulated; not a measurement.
{"formula": "NiGa2S4", "space_group": "C2", "property": "altermagnetism and spin splitting", "method": {"name": "r²SCAN", "program": "dft", "known_error": "Its classing of a given order agreed with a second analysis for all 137 antiferromagnets in our tests, so it is as sure as the calculated order and structure."}, "notes": ["In the calculated order, spins are opposed in all of the Ni–Ni pairs at 5.04 Å and in none at 5.25 Å. The real crystal's pattern can be another.", "The remaining notes are on the crystal's structure and ground state.", "r²SCAN can choose the wrong magnetic order, or give one to a crystal that really has none."], "caution": "The crystal's structure or ground state is in some doubt; see the notes after the results.", "structure": {"cell": {"a": 11.818, "b": 5.039, "c": 5.245, "beta": 113.43}, "sites": [["Ni", "2a", 0, 0, 0], ["Ga", "4c", 0.249, 0.4702, 0.2469], ["S", "4c", 0.1201, 0.7153, 0.8764], ["S", "4c", 0.1235, 0.2181, 0.3874]], "relaxed_in": "r²SCAN", "starting_structure": "a calculated one from the Alexandria database"}, "values": {"is_altermagnet": false, "largest_spin_moment_within_a_sphere_μB": 1.37}, "ground_state": {"method": "r²SCAN", "program": "dft", "energy_above_hull_meV_per_atom": 53, "magnetic_order": "antiferromagnetic"}, "notes_on_the_results": {"notes": ["It isn't an altermagnet, since a translation takes one spin's atoms to the other's, which makes the two spins' bands the same at every k-point.", "The remaining notes are on the crystal's structure and ground state.", "The crystal's relaxation began in space group I-42m with 7 atoms in the primitive cell, and didn't keep that symmetry.", "The crystal lies 53 meV per atom above another structure of this formula, one from the Materials Project in space group P-3m1.", "Without a U, the gap in r²SCAN of a compound with moments on an open d shell can be several times too narrow."]}}